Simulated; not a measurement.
{"formula": "Sr6Y2Al4O15", "space_group": "C2", "property": "lattice thermal conductivity", "of": {"temperature_K": 300}, "method": {"name": "the phonons' Boltzmann equation with three-phonon, four-phonon and isotope scattering, and wave-like tunnelling between branches, on forces from r²SCAN", "program": "The DFT code, and phono3py 4.13, with our own scripts for the force constants, the four-phonon rates and the isotopes' scattering", "known_error": "In our test of r²SCAN near 300 K on 7 crystals with such strongly damped phonons, it was typically a factor of 1.4 from the measured value, and mostly too low. Our first tests had four-phonon rates from the quartic constants alone. With this record's method, on r²SCAN's or r²SCAN+rVV10's forces from the DFT code, 68 crystals' conductivities near 300 K lay a median of 12% above their measured values, and missed them by a factor of 1.3 on average. Most of those have no molecular ion."}, "notes": ["The crystal is taken as perfectly ordered, and any mixing of its elements on one kind of site, as in a solid solution, would usually lower the conductivity, and greatly if their masses differ widely.", "The conductivity is a mean over directions, for the perfect lattice as it is at 0 K, whether or not that survives to this temperature.", "The force constants were fitted to the forces in 142 randomly displaced supercells, with Born charges found by perturbation theory with r²SCAN.", "The strongest bonds set the cubic forces' share, which says little of a loosely held atom.", "The carriers' medians are weighted by the heat that each mode carries, and that of the free path needn't be the product of the other two. These medians follow whichever modes still carry the heat, so more scattering can raise them.", "Branches are counted from the lowest at each wavevector.", "The phonons' mesh has 210 wavevectors, and a listed mode's share of the heat is that of all its equivalent wavevectors together. The modes nearest Γ also stand for the longer waves that the mesh misses, so their shares, and those of the lowest frequencies, depend on the mesh. The four-phonon rates are sampled at random, so the lifetime and share of a mode that is scattered mostly that way can be far off.", "Tunnelling between branches is in the conductivity, and is left out of the shares of the heat and of the medians.", "The grains' walls are taken to scatter every phonon. The values by axis within one grain have the bulk crystal's tunnelling.", "An element's sites are numbered in the order in which the structure lists them.", "Wavevectors q are in the reciprocal axes of the conventional cell.", "The remaining notes are on the crystal's structure and ground state.", "The gap in r²SCAN is typically 20 to 30% too narrow, by our tests."], "caution": "Some of these results are doubtful; see the notes after them.", "values": {"conductivity_W_per_m_K": 1.1, "conductivity_by_axis_W_per_m_K": {"a": 1.2, "b": 1.0, "c": 1.2}, "principal_conductivities_W_per_m_K": [1.0, 1.1, 1.3], "isotopically_pure_conductivity_W_per_m_K": 1.1, "conductivity_in_100_nm_grains_W_per_m_K": 1.1, "conductivity_by_axis_within_one_100_nm_grain_W_per_m_K": {"a": 1.1, "b": 1.0, "c": 1.1}, "frequency_below_which_heat_is_carried_in_100_nm_grains_cm-1": {"50%": 89, "90%": 433}, "percent_of_heat_by_the_lowest_three_branches_in_100_nm_grains": 44, "lattice_thermal_diffusivity_mm2_per_s": 0.5, "isochoric_heat_capacity_MJ_per_m3_K": 2.25, "heat_carriers": {"median_free_path_nm": null, "median_speed_km_per_s": 2.1, "median_lifetime_ps": null, "percent_of_heat_capacity_that_carries_half_the_heat": null}, "frequency_below_which_heat_is_carried_cm-1": {"50%": 59, "90%": 419}, "percent_of_heat_by_frequency_cm-1": {"0 to 50": 47, "50 to 100": 11, "100 to 150": 7, "150 to 200": 5, "200 to 250": 5, "250 to 300": 5, "300 to 350": 5, "350 to 400": 2, "400 to 450": 4, "450 to 500": 3, "over 500": 4}, "percent_of_heat_by_branch": {"1": 12, "2": 32, "3": 7, "4": 1, "5": 1, "6": 2, "7 to 81": 45}, "modes_that_carry_the_most_heat": [{"branch": 2, "at": "q = (1/3, 0, 0)", "equivalent_wavevectors": 2, "frequency_cm-1": 24, "speed_km_per_s": 3.7, "lifetime_ps": null, "percent_of_heat": null}, {"branch": 2, "at": "q = (0, 0, 1/5)", "equivalent_wavevectors": 2, "frequency_cm-1": 32, "speed_km_per_s": 3.5, "lifetime_ps": null, "percent_of_heat": null}, {"branch": 1, "at": "q = (1/3, 0, 0)", "equivalent_wavevectors": 2, "frequency_cm-1": 22, "speed_km_per_s": 3.2, "lifetime_ps": null, "percent_of_heat": null}, {"branch": 3, "at": "q = (1/3, 0, 0)", "equivalent_wavevectors": 2, "frequency_cm-1": 38, "speed_km_per_s": 5.8, "lifetime_ps": null, "percent_of_heat": null}, {"branch": 2, "at": "q = (0, 1/7, 0)", "equivalent_wavevectors": 2, "frequency_cm-1": 29, "speed_km_per_s": 3.3, "lifetime_ps": null, "percent_of_heat": null}, {"branch": 2, "at": "q = (1/3, 0, 1/5)", "equivalent_wavevectors": 2, "frequency_cm-1": 38, "speed_km_per_s": 3.3, "lifetime_ps": null, "percent_of_heat": null}, {"branch": 2, "at": "q = (1/3, 0, −1/5)", "equivalent_wavevectors": 2, "frequency_cm-1": 37, "speed_km_per_s": 3.2, "lifetime_ps": null, "percent_of_heat": null}, {"branch": 2, "at": "q = (1/3, 1/7, 0)", "equivalent_wavevectors": 4, "frequency_cm-1": 37, "speed_km_per_s": 3.2, "lifetime_ps": null, "percent_of_heat": null}], "heat_capacity_weighted_anharmonic_linewidth_percent_of_frequency": 5.8, "cubic_forces_at_classical_thermal_displacements_percent_of_harmonic": 15, "four_phonon_percent_of_heat_carrying_phonons_scattering": 24, "tunnelling_percent_of_conductivity": 56}, "structure": {"cell": {"a": 17.579, "b": 5.732, "c": 7.698, "beta": 90.75}, "sites": [["Sr", "2a", 0, 0, 0], ["Sr", "2b", 0, 0.9354, 0.5], ["Sr", "4c", 0.1591, 0.5645, 0.9672], ["Sr", "4c", 0.1733, 0.5452, 0.5043], ["Y", "4c", 0.157, 0.0405, 0.2463], ["Al", "4c", 0.013, 0.5006, 0.2267], ["Al", "4c", 0.1907, 0.0522, 0.7561], ["O", "2a", 0, 0.5041, 0], ["O", "4c", 0.0432, 0.216, 0.272], ["O", "4c", 0.0706, 0.6139, 0.6918], ["O", "4c", 0.0883, 0.7041, 0.2589], ["O", "4c", 0.1371, 0.0327, 0.9482], ["O", "4c", 0.1591, 0.0401, 0.5372], ["O", "4c", 0.2399, 0.3199, 0.7668], ["O", "4c", 0.2394, 0.3292, 0.227]], "relaxed_in": "r²SCAN", "starting_structure": "a calculated one from the Materials Project"}, "ground_state": {"method": "r²SCAN", "program": "dft", "energy_above_hull_meV_per_atom": 0, "magnetic_order": "none"}, "notes_on_the_results": {"notes": ["The isotopes' scattering is by Tamura's formula, with each atom's density of modes from our own sum over 12,345 wavevectors, in place of phono3py's widths.", "The four-phonon rates are our own sum of the golden rule. Beside the quartic constants, their amplitude has the cubic ones in second order, which cancel much of the quartic term where stiff bonds swing.", "Resonances, which the three-phonon rates already count, are subtracted from the four-phonon ones, and a rate that then falls below zero is set to zero.", "The direction of the lowest principal value lies along b.", "The conductivity along a may not be converged, since the mesh of phonons has no more wavevectors along a than the coarser one that checks it.", "The value along c is rough, since in the relaxation-time approximation it changes by 22% between a coarser mesh of phonons and this one.", "In a piezoelectric crystal single modes' lifetimes are sensitive to the dynamical quadrupoles, which are left out. So the listed modes have no lifetimes or shares of the heat, and only the speed is given for the carriers.", "The conductivity would be 17% higher without four-phonon scattering, and unchanged in the relaxation-time approximation.", "Our own correction for the longest sound waves, which phono3py's mesh samples poorly, gives 6% of the conductivity.", "Tunnelling isn't calculated again for the mean values without four-phonon scattering, with one isotope of each element and in grains, but is held at 0.64 W/(m K).", "By the fitted force constants, the lowest optical mode at Γ is 59 cm⁻¹, moving the atoms mostly along b, with 91% of its kinetic energy on Sr (69% on Sr4 and 17% on Sr1); and the lowest mode of the waves that double the cell, at the zone-boundary point q = (1, 0, 0), is 45 cm⁻¹, moving the atoms mostly along b, with 78% of its kinetic energy on Sr (62% on Sr4) and 12% on Y.", "At 300 K its phonons are strongly damped. Heat then also shifts their frequencies, which is left out, and can change the value by a third or more.", "A separate calculation of its harmonic spectrum, by frozen waves, found no imaginary mode at its own wavevectors."]}, "run_times": {"this_property": ["Drawing of randomly displaced supercells: 5 s on 4 vCPUs (Intel Xeon).", "r²SCAN single point, 138 runs: from 10 s (81 atoms, 3 k-points) to 50 s (135 atoms, 6 k-points) on 16 vCPUs (AMD EPYC), summing to 47 min.", "r²SCAN single point, 8 runs (81 atoms, 2 k-points): 17 to 28 s each on 4 vCPUs (AMD EPYC), summing to 3.3 min.", "r²SCAN DFPT permittivity and Born charges with their ground state (27 atoms, 24 k-points, further k-points of its own for the field's response): 22 s on 16 vCPUs (AMD EPYC).", "phono3py and our own script, phonon Boltzmann transport with three-phonon scattering and randomly sampled four-phonon processes, after a fit of force constants to given forces (27 atoms, 210 three-phonon q-points): 27 min on 16 vCPUs (AMD EPYC).", "Together these used 20 vCPU-hours."]}}